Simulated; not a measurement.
{"formula": "V6IrGe", "space_group": "Pm-3", "property": "plasma frequency and Fermi velocity", "method": {"name": "r²SCAN", "program": "The DFT code and BoltzTraP2 26.3.1", "known_error": "In our tests on 28 metals, its plasma frequencies missed the measured ones by 13% in the median and were mostly too high, most of all in the magnets Fe and FeSn, at 1.7 and 2.6 times the measured."}, "notes": ["BoltzTraP2 interpolated the bands from 121 irreducible k-points. The sums over the Fermi surface are at 300 K, without spin–orbit coupling. The plasma frequency is Drude's, unscreened. All electrons are taken to have one mean free path λ, which isn't calculated. Correlations that make electrons heavier are left out."], "values": {"plasma_frequency_eV": 2.97, "rms_fermi_velocity_1e5_m_per_s": 2.1, "resistivity_times_mean_free_path_1e-16_ohm_m2": 13.1}, "structure": {"cell": {"a": 4.748}, "sites": [["V", "6f", 0.2472, 0, 0.5], ["Ir", "1a", 0, 0, 0], ["Ge", "1b", 0.5, 0.5, 0.5]], "relaxed_in": "r²SCAN", "starting_structure": "a calculated one, made by putting other elements into a structure from the Materials Project or the Crystallography Open Database and relaxing it with the learned potential PET-OMat"}, "ground_state": {"method": "r²SCAN", "program": "dft", "energy_above_hull_meV_per_atom": 22, "magnetic_order": "none"}, "notes_on_the_results": {"notes": ["On their own k-mesh, these sums have 1.02 states per eV and atom at the Fermi level."]}, "run_times": {"this_property": ["r²SCAN single point with band energies, 2 runs (8 atoms, 432 k-points): 12 s (bands at 48 k-points) and 17 s (bands at 121 k-points) on 4 vCPUs (AMD EPYC).", "r²SCAN single point with band energies (8 atoms, 432 k-points, bands at 320 k-points): 11 s on 16 vCPUs (AMD EPYC).", "BoltzTraP2, band interpolation and Boltzmann transport, 2 runs (8 atoms, 6 bands): 4 s (48 irreducible k-points) and 4 s (121 irreducible k-points) on 4 vCPUs (AMD EPYC).", "Together these used 5.4 vCPU-minutes."]}}